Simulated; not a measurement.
{"title": "Ge dissolved in MoP", "series": ["Ge in conducting borides, oxides and phosphides, between the sites", "Ge in conducting borides, oxides and phosphides, on a metal's site", "Ge in conducting borides, oxides and phosphides, on a non-metal's site", "Guests in MoP, between the sites", "Guests in MoP, on the Mo site", "Guests in MoP, on the P site"], "method": "Plane-wave PAW DFT in our DFT code, in a neutral periodic cell of the ideal crystal, of fixed size, at 0 K, with no zero-point energy or spin–orbit coupling. The learned potentials PET-MAD-S 1.6 and PET-OMat-S 1.0 proposed starting structures, and give none of the values. r²SCAN relaxed them with quicker settings: a 2×2×2 k-mesh, a smearing of 0.2 eV, coarser grids, larger cores for a host's late metals, and plane waves that fade out around 390 eV. r²SCAN's energies are single points at those structures, on a 5×5×5 mesh (interpolated from a coarser one) with that cutoff at 450 eV and a search for lower electronic and magnetic states, and are extrapolated from a smearing of 0.1 eV to none. PBEsol, RPBE and optB86b-vdW gave single points on the coarse mesh, with spin only where r²SCAN has moments and with those structures stretched to each one's own lattice, and take r²SCAN's correction for the mesh.", "definitions": "A solution energy is that of putting one guest atom in the crystal, and is positive where that costs energy. The guest comes from diamond-cubic Ge. A removed host atom goes to a reservoir at either of two limits. Each is where the host meets that pure element (body-centred cubic Mo; black P) or, if that comes first, where the other element's vacancies cost nothing. Each method has its own limits, which are named as in r²SCAN. These are outer bounds, which ignore antisites, the host's other compounds and any that the guest would form. A relaxation volume is by how much the defect would swell the crystal at a fixed shape (which the bulk modulus also assumes), from the cell's pressure. The strain energy is roughly what that swelling would take off the solution energy, and hasn't been taken off. A route's highest saddle includes the making of any vacancy, and so is its activation energy in equilibrium, along its easiest direction. Routes and sites that aren't listed aren't compared, and may be lower.", "known_errors": "These solution energies haven't been checked against measurements. Interstitials' barriers in compounds haven't been checked against measurements. In compounds, activation energies were on average 51% off the measured ones, and 9 of 10 were too high. That misses our mark for the values. In tests, a final mesh 1.6 times as dense moved 9 solution energies by 0.03 eV on average (0.9% of their size, and 0.06 eV at most). Cells of twice the size moved 15 solution energies by 0.05 eV on average (1.4% of their size, and 0.19 eV at most). VASP in our DFT code's place moved 9 solution energies by 0.01 eV on average (0.3% of their size, and 0.03 eV at most).", "doubts": ["Some of these results are doubtful; see the notes after them."], "host": {"name": "MoP", "structure": "WC type", "space_group": "P-6m2 (187)", "r²SCAN lattice constants, Å": [3.236, 3.236, 3.181], "r²SCAN bulk modulus, GPa": 233, "supercell": "128 sites, at least 12.73 Å from their images", "formation energy, eV per atom": {"r²SCAN": -0.71, "PBEsol": -0.76, "RPBE": -0.63, "optB86b-vdW": -0.69}, "r²SCAN mean Bader charges, e": {"Mo": 0.81, "P": -0.81}, "r²SCAN chemical potentials, in eV from the pure elements'": {"Mo-rich": {"Mo": 0.0, "P": -1.41}, "P-rich": {"Mo": -1.41, "P": 0.0}}}, "sites": {"on the Mo site": {"solution energy, eV": {"against pure Mo": {"r²SCAN": 4.37, "PBEsol": 3.97, "RPBE": 3.84, "optB86b-vdW": 3.86}, "Mo-rich": {"r²SCAN": 4.37, "PBEsol": 3.97, "RPBE": 3.84, "optB86b-vdW": 3.86}, "P-rich": {"r²SCAN": 2.96, "PBEsol": 2.44, "RPBE": 2.59, "optB86b-vdW": 2.49}}, "agreement": "r²SCAN, PBEsol, RPBE and optB86b-vdW put its value against pure Mo from 3.84 to 4.37 eV, a spread of 12% of r²SCAN's value.", "in r²SCAN": {"guest's nearest atoms' distances, Å": {"P": [2.53, 2.53, 2.53, 2.54, 2.54, 2.55], "Mo": [3.19, 3.2, 3.25, 3.25, 3.26, 3.28, 3.28]}, "guest's Bader charge, e": 0.51, "guest's Bader volume, Å³": 13.6, "guest's moment, μB": 0.0, "relaxation volume, Å³": 7.2, "those distances in the perfect crystal, Å": {"P": [2.45, 2.45, 2.45, 2.45, 2.45, 2.45], "Mo": [3.18, 3.18]}, "guest's distance from the site, Å": 0.02, "largest move of a host atom, Å": 0.09, "strain energy of the fixed cell, eV": 0.02, "atoms around the guest (x y z from it, Å)": "P -1.65 -0.96 1.66; P -1.64 -0.96 -1.66; P 0.02 1.92 1.65; P 0.02 1.92 -1.66; P 1.68 -0.96 1.65; P 1.68 -0.96 -1.66; Mo 0.02 0.00 3.19; Mo 0.02 0.00 -3.20; Mo -3.25 0.00 0.00; Mo -1.61 2.82 0.00; Mo -1.61 -2.84 0.00; Mo 1.66 2.83 0.00; Mo 1.65 -2.83 0.00; Mo 3.29 0.00 0.00"}}, "on the P site": {"solution energy, eV": {"against pure P": {"r²SCAN": 1.34, "PBEsol": 1.29, "RPBE": 1.23, "optB86b-vdW": 1.24}, "Mo-rich": {"r²SCAN": -0.07, "PBEsol": -0.24, "RPBE": -0.02, "optB86b-vdW": -0.13}, "P-rich": {"r²SCAN": 1.34, "PBEsol": 1.29, "RPBE": 1.23, "optB86b-vdW": 1.24}}, "agreement": "r²SCAN, PBEsol, RPBE and optB86b-vdW put its value against pure P from 1.23 to 1.34 eV, a spread of 8% of r²SCAN's value.", "in r²SCAN": {"guest's nearest atoms' distances, Å": {"Mo": [2.51, 2.51, 2.51, 2.52, 2.52, 2.52], "P": [3.16, 3.16, 3.23, 3.23, 3.23, 3.23, 3.23, 3.23]}, "guest's Bader charge, e": -0.34, "guest's Bader volume, Å³": 15.0, "guest's moment, μB": 0.0, "relaxation volume, Å³": 3.2, "those distances in the perfect crystal, Å": {"Mo": [2.45, 2.45, 2.45, 2.45, 2.45, 2.45], "P": [3.18, 3.18]}, "guest's distance from the site, Å": 0.0, "largest move of a host atom, Å": 0.06, "strain energy of the fixed cell, eV": 0.0, "atoms around the guest (x y z from it, Å)": "Mo -1.66 0.96 1.62; Mo -1.66 0.96 -1.62; Mo 0.00 -1.92 1.62; Mo 1.66 0.96 -1.62; Mo 1.67 0.96 1.62; Mo 0.00 -1.92 -1.62; P 0.00 0.00 3.16; P 0.00 0.00 -3.16; P 1.61 -2.80 0.00; P 3.23 0.00 0.00; P -1.61 -2.80 0.00; P 1.62 2.80 0.00; P -3.23 0.00 0.00; P -1.62 2.80 0.00"}}, "added, as an interstitial": {"solution energy, eV": {"r²SCAN": 5.96, "PBEsol": 5.72, "RPBE": 5.61, "optB86b-vdW": 5.72}, "agreement": "r²SCAN, PBEsol, RPBE and optB86b-vdW put it from 5.61 to 5.96 eV, a spread of 6% of r²SCAN's value.", "in r²SCAN": {"form": "The guest is on a site of P, 0.04 Å from its centre. An atom of P (2.5 Å from the guest) lies off the sites, 2.2 Å from an atom of Mo.", "guest's nearest atoms' distances, Å": {"P": [2.47, 3.16, 3.18, 3.21, 3.21], "Mo": [2.49, 2.5, 2.54, 2.54, 2.65, 2.65]}, "guest's Bader charge, e": -0.24, "guest's Bader volume, Å³": 14.7, "guest's moment, μB": 0.0, "relaxation volume, Å³": 20.7, "atoms around the guest (x y z from it, Å)": "P 1.65 -0.95 1.58; Mo -1.63 0.94 1.62; Mo -1.64 0.95 -1.63; Mo 1.71 0.95 -1.62; Mo 0.03 -1.95 -1.62; Mo 1.69 1.25 1.61; Mo -0.24 -2.09 1.61; P 0.04 -0.02 -3.16; P -0.02 0.01 3.18; P -1.59 2.79 -0.01; P -3.21 -0.02 -0.01; P 1.65 -2.88 -0.02; P 3.32 0.01 -0.02; P 1.66 2.88 -0.09; P -1.67 -2.88 -0.09", "strain energy of the fixed cell, eV": 0.17}}}, "compared": {"Mo-rich": {"lowest of these sites": {"r²SCAN": "P site", "PBEsol": "P site", "RPBE": "P site", "optB86b-vdW": "P site"}, "each route's highest saddle over the guest on its lowest site, eV": {"as an interstitial": {"r²SCAN": 7.42, "PBEsol": 7.39, "RPBE": 7.13, "optB86b-vdW": 7.33}, "by Mo vacancies": {"r²SCAN": 10.11, "PBEsol": 10.17, "RPBE": 9.32, "optB86b-vdW": 9.75}, "by P vacancies": {"r²SCAN": 3.71, "PBEsol": 3.57, "RPBE": 3.33, "optB86b-vdW": 3.64}}, "lowest of these routes": {"r²SCAN": "by P vacancies", "PBEsol": "by P vacancies", "RPBE": "by P vacancies", "optB86b-vdW": "by P vacancies"}}, "P-rich": {"lowest of these sites": {"r²SCAN": "P site", "PBEsol": "P site", "RPBE": "P site", "optB86b-vdW": "P site"}, "each route's highest saddle over the guest on its lowest site, eV": {"as an interstitial": {"r²SCAN": 6.01, "PBEsol": 5.87, "RPBE": 5.88, "optB86b-vdW": 5.96}, "by Mo vacancies": {"r²SCAN": 5.87, "PBEsol": 5.6, "RPBE": 5.56, "optB86b-vdW": 5.63}, "by P vacancies": {"r²SCAN": 5.13, "PBEsol": 5.09, "RPBE": 4.58, "optB86b-vdW": 5.01}}, "lowest of these routes": {"r²SCAN": "by P vacancies", "PBEsol": "by P vacancies", "RPBE": "by P vacancies", "optB86b-vdW": "by P vacancies"}}}, "notes_on_the_results": {"doubts": ["The route by Mo vacancies has doubts, which its own record lists."]}, "run_times": ["r²SCAN relaxation of the perfect supercell, in our DFT code (128 atoms): 72 s on 16 vCPUs (AMD EPYC).", "r²SCAN single points at the full cutoff, on the fine mesh with a search for lower electronic states, and on the coarse mesh, in our DFT code (128 atoms): 1,116 s on 16 vCPUs (Intel Xeon).", "single points in PBEsol, RPBE, optB86b-vdW, in our DFT code (128 atoms): 131 s on 8 vCPUs (AMD EPYC).", "relaxations of a reference crystal or molecule in each functional, in our DFT code, 8 runs (1 to 8 atoms): 5 to 62 s each on 8 vCPUs (AMD EPYC).", "a search for single sites' forms with the learned potential PET-OMat-S 1.0, which only proposes structures, 2 runs (128 atoms): 67 to 72 s each on 4 vCPUs (AMD EPYC).", "r²SCAN relaxations of one site, in our DFT code, 2 runs (128 atoms): 111 to 124 s each on 8 vCPUs (AMD EPYC 9755).", "r²SCAN single points at the full cutoff, on the fine mesh with a search for lower electronic states, and on the coarse mesh, in our DFT code, 7 runs (128 to 129 atoms): 34 to 49 s each on one H100.", "single points in PBEsol, RPBE, optB86b-vdW, in our DFT code, 3 runs (128 to 129 atoms): 11 to 29 s each on one H100.", "a search for forms and paths with the learned potential PET-OMat-S 1.0, which only proposes structures (129 atoms): 782 s on 8 vCPUs (AMD EPYC).", "a stretch of the search for the lowest path, which is many r²SCAN relaxations and elastic bands, in our DFT code (129 atoms): 115 s on one H100."]}